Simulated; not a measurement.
{"formula": "Na3CeY2O6", "space_group": "C2/m", "property": "magnetic ordering temperature, exchange couplings and magnons", "method": {"name": "r²SCAN+U (U = 1 eV on Ce) fit to collinear orders' energies, with a classical Monte Carlo", "program": "The DFT code and UppASD 6.0.2", "known_error": "Our tests had too few crystals with such spins to give its error."}, "notes": ["These values belong to the calculated collinear order, which may well not be the real one, and another order would have others.", "The couplings are from the energies of collinear orders, with the relaxed crystal held. 10 runs were made, in cells of up to 24 atoms. The k-meshes have 30 to 32 points.", "The Curie–Weiss temperature is much rougher than an ordering temperature, and can have the wrong sign where couplings compete.", "With the same couplings, quantum spins S would have mean-field and Curie–Weiss temperatures (S + 1)/S times as large as these classical ones.", "With a U the couplings and magnons may still be too strong. Classical spins order too low, which can hide that in the temperature.", "The remaining notes are on the crystal's structure and ground state.", "In our tests on UO₂, CeO₂ and CeF₃, the gap in r²SCAN+U was about 1 to 3 eV too narrow (against the measured gaps in Chen and Kaltsoyannis, J. Phys. Chem. C 126, 11426, 2022; Lukens et al., Chemical Science, 2023; and Itoh et al., Journal of Luminescence, 2009).", "r²SCAN+U can choose the wrong magnetic order, or give one to a crystal that really has none."], "caution": "Some of these results are doubtful; see the notes after them.", "structure": {"cell": {"a": 6.01, "b": 10.418, "c": 5.866, "beta": 109.88}, "sites": [["Na", "2a", 0, 0, 0], ["Na", "4g", 0, 0.3288, 0], ["Ce", "2d", 0, 0.5, 0.5], ["Y", "4h", 0, 0.1665, 0.5], ["O", "4i", 0.2256, 0, 0.7158], ["O", "8j", 0.2439, 0.3272, 0.7141]], "relaxed_in": "r²SCAN+U (U = 1 eV on Ce)", "starting_structure": "a calculated one from the Alexandria database"}, "values": {"curie_temperature_K": null}, "ground_state": {"method": "r²SCAN+U", "program": "dft", "energy_above_hull_meV_per_atom": 26, "magnetic_order": "ferromagnetic", "kind_of_order_is_decided_in_this_method": false}, "notes_on_the_results": {"notes": ["Because of the f moments of Ce, none of the figures below is given as a value.", "They are fitted to E = −Σ J e·e over pairs of unit vectors, so a positive J favours parallel spins. There are 5 couplings, out to 7.7 Å, which take in those of longer bonds. They have as many terms as there are energies, so nothing tests the fit. The spins are Ce 1.0 μB, by the orders' net moments. Spin–orbit coupling is left out, and the functional describes the f moments of Ce badly, so what follows may be far from the truth.", "The chief couplings in meV, each with the first atom's number of such neighbours: Ce–Ce −0.01 (2 at 5.87 Å), +0.07 (6 at 6.01 Å), 0.00 (2 at 6.82 Å), 0.00 (4 at 7.65 Å).", "All of one atom's couplings add up to: Ce +0.40 meV.", "Cooled in UppASD, the model ends in another collinear order, 0.02 meV per spin below this order. That gain is 7.4% of the cooled state's energy. In that state the Ce–Ce pairs at 5.87 Å that are parallel in this order have a mean cosine of −1.00, and the Ce–Ce pairs at 6.82 Å that are parallel in this order have a mean cosine of −1.00.", "In a classical Monte Carlo (UppASD) the cooled state orders at 1.1 K, against 1.7 K in mean field. That state isn't the collinear order that was calculated. The Curie–Weiss temperature is +1.5 K for these classical spins.", "The remaining notes are on the crystal's structure and ground state.", "The magnetic order is undecided, since the lowest states are too close to rank with confidence.", "The gap depends on the order: in r²SCAN+U and on the same k-points, another state, with opposed spins and no net moment, has a gap that is 0.05 eV wider."]}, "run_times": {"this_property": ["r²SCAN+U single point, 4 runs (24 atoms, 30 k-points, spin-polarised): 62 to 77 s each on 4 vCPUs (Intel Xeon), summing to 4.6 min.", "r²SCAN+U single point, 6 runs (24 atoms, 32 k-points, spin-polarised): 21 to 41 s each on 16 vCPUs, summing to 2.7 min.", "UppASD, classical Heisenberg Monte Carlo temperature scan with the model's ground state (1 spin and 7 couplings per cell, supercells of some thousands of spins): 37 s on 16 vCPUs (AMD EPYC).", "Together these used 72 vCPU-minutes."]}}